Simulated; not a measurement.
{"formula": "Ca2ZrTiO6", "space_group": "P2_1/c", "property": "Bader charges", "method": {"name": "r²SCAN, with Bader's analysis of the density", "program": "our DFT code", "known_error": "In our tests on over 100 crystals, our DFT code's and VASP's mean charges of an element differed by 0.01 e in the median, and by about 0.3 e at most, in perchlorates, where our DFT code's match a calculation with all the electrons."}, "notes": ["A Bader charge is not an oxidation state: in a salt it's usually smaller, and in an alloy it also counts how the atoms share the space.", "Our own script averages the atoms' charges, and gives any maximum of the density on a bond between two like atoms of a non-metal or metalloid to those atoms.", "The remaining notes are on the crystal's structure and ground state.", "In a wide-gap oxide of Ti, V, Nb, Ta, Mo or W, the gap in r²SCAN is typically 0 to 15% below the measured edge of absorption, by our tests."], "structure": {"cell": {"a": 5.47, "b": 5.62, "c": 9.523, "beta": 124.81}, "sites": [["Ca", "4e", 0.2623, 0.0491, 0.7501], ["Zr", "2a", 0, 0, 0], ["Ti", "2d", 0.5, 0, 0.5], ["O", "4e", 0.1645, 0.0303, 0.2582], ["O", "4e", 0.2601, 0.6975, 0.0487], ["O", "4e", 0.3556, 0.2119, 0.0503]], "relaxed_in": "r²SCAN", "starting_structure": "a calculated one from the Alexandria database"}, "values": {"mean_charges_e": {"Ca": 1.6, "Zr": 2.63, "Ti": 2.36, "O": -1.36}, "mean_basin_volumes_Å3": {"Ca": 11.6, "Zr": 9.8, "Ti": 6.8, "O": 13.4}}, "ground_state": {"method": "r²SCAN", "program": "our DFT code", "energy_above_hull_meV_per_atom": 13, "magnetic_order": "none"}, "run_times": {"this_property": ["Our DFT code, r²SCAN single point with Bader charges (20 atoms, 160 k-points): 11 s on 16 vCPUs (AMD EPYC)."]}}